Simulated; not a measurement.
{"formula": "Na4InRh3O8", "space_group": "R-3m", "property": "electric field gradients and quadrupole couplings", "method": {"name": "r²SCAN", "program": "dft", "known_error": "In our tests on 74 crystals, 83 quadrupole couplings of various elements lay typically 10% from the measured ones, and within 25% four times in five, though small ones can be far off."}, "notes": ["The gradients are for atoms at rest. Vzz is the tensor's principal value of largest size. A coupling is the size of eQVzz/h, for the isotope's tabulated quadrupole moment Q (Stone, IAEA, INDC(NDS)-0833, 2021). A site's number counts its element's sites in the structure's order.", "Spin–orbit coupling is left out, which can move the gradients at and beside In. In our tests it moved some heavy elements' by next to nothing, and Bi's in Bi₂Se₃ by over half.", "The remaining notes are on the crystal's structure and ground state.", "The gap of an oxide of Zn, Cd, In or tetravalent Sn in r²SCAN is often half the real one."], "values": {"sites": {"Na1": {"Vzz_1e21_V_per_m2": -0.87, "asymmetry": 0.0, "isotope": "23Na", "quadrupole_coupling_size_MHz": 2.18, "highest_NQR_line_MHz": 1.09}, "Na2": {"Vzz_1e21_V_per_m2": 0.52, "asymmetry": 0.57, "isotope": "23Na", "quadrupole_coupling_size_MHz": 1.32, "highest_NQR_line_MHz": 0.693}, "In": {"Vzz_1e21_V_per_m2": 7.14, "asymmetry": 0.0, "Vzz_axis": "along c", "isotope": "115In", "quadrupole_coupling_size_MHz": 133, "highest_NQR_line_MHz": 22.2}, "Rh": {"Vzz_1e21_V_per_m2": 2.79, "asymmetry": 0.72}, "O1": {"Vzz_1e21_V_per_m2": -4.42, "asymmetry": 0.0, "isotope": "17O", "quadrupole_coupling_size_MHz": 2.74, "highest_NQR_line_MHz": 0.821}, "O2": {"Vzz_1e21_V_per_m2": -5.75, "asymmetry": 0.52, "isotope": "17O", "quadrupole_coupling_size_MHz": 3.56, "highest_NQR_line_MHz": 1.02}}}, "structure": {"cell": {"a": 6.278, "c": 15.659}, "sites": [["Na", "3a", 0, 0, 0], ["Na", "9e", 0.5, 0, 0], ["In", "3b", 0, 0, 0.5], ["Rh", "9d", 0.5, 0, 0.5], ["O", "6c", 0, 0, 0.2319], ["O", "18h", 0.1608, 0.8392, 0.0972]], "relaxed_in": "r²SCAN", "starting_structure": "a calculated one from the Alexandria database"}, "ground_state": {"method": "r²SCAN", "program": "dft", "energy_above_hull_meV_per_atom": 15, "magnetic_order": "none"}, "notes_on_the_results": {"notes": ["By Löwdin's projections, In's p orbital along the axis of Vzz holds 0.42 electrons, and the two across it 0.43 each on average. These counts move charge from anions to cations, so they compare only between sites with like neighbours, and to about 0.03 electron. In our tests an imbalance of under 0.2 electron followed the gradient poorly."]}, "run_times": {"this_property": ["r²SCAN single point with electric field gradients (16 atoms, 6×6×6 k-mesh): 18 s on 4 vCPUs (Intel Xeon).", "r²SCAN single point (16 atoms, 6×6×6 k-mesh): 27 s on 4 vCPUs (Intel Xeon).", "Together these used 3.0 vCPU-minutes."]}}